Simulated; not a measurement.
{"formula": "BaSi4O9", "space_group": "P-6c2", "property": "shifts of the vibrations at Γ with pressure", "method": {"name": "harmonic modes at Γ, from force constants by perturbation theory in r²SCAN, in cells with 2% less and more volume, with the shape and atoms relaxed", "program": "The DFT code, with our own scripts for the modes and their slopes", "known_error": "In our tests on 14 insulators without moments, half of 62 measured slopes, all under 10 cm⁻¹ per GPa, were met within 0.4, and nine in ten within 1.1."}, "notes": ["A Grüneisen parameter is −d ln ν/d ln V, and a slope is that times the frequency over the bulk modulus, both at zero pressure and 0 K.", "In our tests, two codes' Grüneisen parameters differed by up to 0.15 for lines above 170 cm⁻¹, and mostly by up to 0.4 for those from 90 to 150, and none under 90 was compared. For a line near 90 cm⁻¹ that pressure softens fast, they were −5.9 and −4.4.", "Polar modes are taken at their transverse frequencies.", "The remaining notes are on the crystal's structure and ground state.", "The gap in r²SCAN is typically 20 to 30% too narrow, by our tests."], "values": {"highest_mode_slope_cm-1_per_GPa": 7.0, "highest_mode_gruneisen_parameter": 0.87, "least_gruneisen_parameter_of_modes_from_50_cm-1": -2.5, "modes": [{"frequency_cm-1": 78, "symmetry": "A2″", "allowed_in": "infrared", "gruneisen_parameter": 2.7, "slope_cm-1_per_GPa": 1.4, "kinetic_energy_and_motion": "Ba 65%, O 21%"}, {"frequency_cm-1": 84, "symmetry": "E″", "allowed_in": "Raman", "gruneisen_parameter": 3.3, "slope_cm-1_per_GPa": 1.9, "kinetic_energy_and_motion": "Ba 95%"}, {"frequency_cm-1": 86, "symmetry": "A2′", "allowed_in": "neither Raman nor infrared", "gruneisen_parameter": 0.9, "slope_cm-1_per_GPa": 0.5, "kinetic_energy_and_motion": "Ba 97%"}, {"frequency_cm-1": 110, "symmetry": "E″", "allowed_in": "Raman", "gruneisen_parameter": -2.5, "slope_cm-1_per_GPa": -1.9, "kinetic_energy_and_motion": "O 86%"}, {"frequency_cm-1": 121, "symmetry": "E′", "allowed_in": "Raman and infrared", "gruneisen_parameter": 3.8, "slope_cm-1_per_GPa": 3.1, "kinetic_energy_and_motion": "Ba 65%, O 21%"}, {"frequency_cm-1": 172, "symmetry": "E′", "allowed_in": "Raman and infrared", "gruneisen_parameter": 1.14, "slope_cm-1_per_GPa": 1.4, "kinetic_energy_and_motion": "O 62%, Si 38%"}, {"frequency_cm-1": 173, "symmetry": "A2″", "allowed_in": "infrared", "gruneisen_parameter": -1.04, "slope_cm-1_per_GPa": -1.2, "kinetic_energy_and_motion": "O 97%"}, {"frequency_cm-1": 208, "symmetry": "E″", "allowed_in": "Raman", "gruneisen_parameter": -0.09, "slope_cm-1_per_GPa": -0.1, "kinetic_energy_and_motion": "O 87%"}, {"frequency_cm-1": 222, "symmetry": "A2′", "allowed_in": "neither Raman nor infrared", "gruneisen_parameter": 0.6, "slope_cm-1_per_GPa": 0.9, "kinetic_energy_and_motion": "O 74%, Si 24%"}, {"frequency_cm-1": 225, "symmetry": "A1″", "allowed_in": "neither Raman nor infrared", "gruneisen_parameter": 0.85, "slope_cm-1_per_GPa": 1.3, "kinetic_energy_and_motion": "O 80%, Si 20%"}, {"frequency_cm-1": 238, "symmetry": "E″", "allowed_in": "Raman", "gruneisen_parameter": 0.14, "slope_cm-1_per_GPa": 0.2, "kinetic_energy_and_motion": "O 90%"}, {"frequency_cm-1": 256, "symmetry": "E″", "allowed_in": "Raman", "gruneisen_parameter": 0.67, "slope_cm-1_per_GPa": 1.2, "kinetic_energy_and_motion": "O 85%"}, {"frequency_cm-1": 278, "symmetry": "E′", "allowed_in": "Raman and infrared", "gruneisen_parameter": 0.02, "slope_cm-1_per_GPa": 0.0, "kinetic_energy_and_motion": "O 73%, Si 27%"}, {"frequency_cm-1": 296, "symmetry": "A1′", "allowed_in": "Raman", "gruneisen_parameter": 0.53, "slope_cm-1_per_GPa": 1.1, "kinetic_energy_and_motion": "Si 58%, O 42%"}, {"frequency_cm-1": 303, "symmetry": "E′", "allowed_in": "Raman and infrared", "gruneisen_parameter": 0.01, "slope_cm-1_per_GPa": 0.0, "kinetic_energy_and_motion": "O 86%"}, {"frequency_cm-1": 306, "symmetry": "E″", "allowed_in": "Raman", "gruneisen_parameter": 0.36, "slope_cm-1_per_GPa": 0.8, "kinetic_energy_and_motion": "O 60%, Si 40%"}, {"frequency_cm-1": 345, "symmetry": "A2′", "allowed_in": "neither Raman nor infrared", "gruneisen_parameter": -0.21, "slope_cm-1_per_GPa": -0.5, "kinetic_energy_and_motion": "O 52%, Si 48%"}, {"frequency_cm-1": 367, "symmetry": "A1″", "allowed_in": "neither Raman nor infrared", "gruneisen_parameter": 0.15, "slope_cm-1_per_GPa": 0.4, "kinetic_energy_and_motion": "O 88%"}, {"frequency_cm-1": 387, "symmetry": "A2″", "allowed_in": "infrared", "gruneisen_parameter": 0.83, "slope_cm-1_per_GPa": 2.2, "kinetic_energy_and_motion": "O 75%, Si 25%"}, {"frequency_cm-1": 392, "symmetry": "A1′", "allowed_in": "Raman", "gruneisen_parameter": -0.06, "slope_cm-1_per_GPa": -0.2, "kinetic_energy_and_motion": "O 81%, Si 19%"}, {"frequency_cm-1": 401, "symmetry": "E′", "allowed_in": "Raman and infrared", "gruneisen_parameter": -0.08, "slope_cm-1_per_GPa": -0.2, "kinetic_energy_and_motion": "Si 50%, O 50%"}, {"frequency_cm-1": 416, "symmetry": "E′", "allowed_in": "Raman and infrared", "gruneisen_parameter": 0.12, "slope_cm-1_per_GPa": 0.3, "kinetic_energy_and_motion": "O 77%, Si 23%"}, {"frequency_cm-1": 436, "symmetry": "A2′", "allowed_in": "neither Raman nor infrared", "gruneisen_parameter": 0.68, "slope_cm-1_per_GPa": 2.0, "kinetic_energy_and_motion": "Si 74%, O 26%"}, {"frequency_cm-1": 457, "symmetry": "E″", "allowed_in": "Raman", "gruneisen_parameter": 0.48, "slope_cm-1_per_GPa": 1.5, "kinetic_energy_and_motion": "O 62%, Si 38%"}, {"frequency_cm-1": 462, "symmetry": "E′", "allowed_in": "Raman and infrared", "gruneisen_parameter": 1.07, "slope_cm-1_per_GPa": 3.4, "kinetic_energy_and_motion": "O 83%, Si 17%"}, {"frequency_cm-1": 464, "symmetry": "A1″", "allowed_in": "neither Raman nor infrared", "gruneisen_parameter": 1.02, "slope_cm-1_per_GPa": 3.2, "kinetic_energy_and_motion": "O 92%"}, {"frequency_cm-1": 477, "symmetry": "E″", "allowed_in": "Raman", "gruneisen_parameter": 0.91, "slope_cm-1_per_GPa": 3.0, "kinetic_energy_and_motion": "O 86%"}, {"frequency_cm-1": 490, "symmetry": "E′", "allowed_in": "Raman and infrared", "gruneisen_parameter": 0.56, "slope_cm-1_per_GPa": 1.9, "kinetic_energy_and_motion": "O 87%"}, {"frequency_cm-1": 497, "symmetry": "A2″", "allowed_in": "infrared", "gruneisen_parameter": 0.66, "slope_cm-1_per_GPa": 2.2, "kinetic_energy_and_motion": "O 74%, Si 26%"}, {"frequency_cm-1": 519, "symmetry": "E″", "allowed_in": "Raman", "gruneisen_parameter": 0.76, "slope_cm-1_per_GPa": 2.7, "kinetic_energy_and_motion": "O 79%, Si 21%"}, {"frequency_cm-1": 564, "symmetry": "A2′", "allowed_in": "neither Raman nor infrared", "gruneisen_parameter": 0.58, "slope_cm-1_per_GPa": 2.2, "kinetic_energy_and_motion": "O 90%"}, {"frequency_cm-1": 568, "symmetry": "E′", "allowed_in": "Raman and infrared", "gruneisen_parameter": 1.28, "slope_cm-1_per_GPa": 5.0, "kinetic_energy_and_motion": "Si 68%, O 32%; stretches Si–O"}, {"frequency_cm-1": 571, "symmetry": "A1′", "allowed_in": "Raman", "gruneisen_parameter": 0.25, "slope_cm-1_per_GPa": 1.0, "kinetic_energy_and_motion": "O 97%"}, {"frequency_cm-1": 580, "symmetry": "A2′", "allowed_in": "neither Raman nor infrared", "gruneisen_parameter": 0.59, "slope_cm-1_per_GPa": 2.4, "kinetic_energy_and_motion": "O 91%"}, {"frequency_cm-1": 583, "symmetry": "A1′", "allowed_in": "Raman", "gruneisen_parameter": 0.91, "slope_cm-1_per_GPa": 3.6, "kinetic_energy_and_motion": "O 90%"}, {"frequency_cm-1": 627, "symmetry": "A1″", "allowed_in": "neither Raman nor infrared", "gruneisen_parameter": 0.82, "slope_cm-1_per_GPa": 3.5, "kinetic_energy_and_motion": "O 74%, Si 26%"}, {"frequency_cm-1": 635, "symmetry": "E″", "allowed_in": "Raman", "gruneisen_parameter": 1.43, "slope_cm-1_per_GPa": 6.2, "kinetic_energy_and_motion": "Si 66%, O 34%; stretches Si–O"}, {"frequency_cm-1": 646, "symmetry": "A2″", "allowed_in": "infrared", "gruneisen_parameter": 1.26, "slope_cm-1_per_GPa": 5.6, "kinetic_energy_and_motion": "Si 62%, O 38%; stretches Si–O"}, {"frequency_cm-1": 647, "symmetry": "A1′", "allowed_in": "Raman", "gruneisen_parameter": 0.68, "slope_cm-1_per_GPa": 3.0, "kinetic_energy_and_motion": "Si 67%, O 33%"}, {"frequency_cm-1": 716, "symmetry": "A2′", "allowed_in": "neither Raman nor infrared", "gruneisen_parameter": 0.72, "slope_cm-1_per_GPa": 3.5, "kinetic_energy_and_motion": "Si 84%, O 15%; stretches Si–O"}, {"frequency_cm-1": 747, "symmetry": "E′", "allowed_in": "Raman and infrared", "gruneisen_parameter": 0.75, "slope_cm-1_per_GPa": 3.9, "kinetic_energy_and_motion": "Si 60%, O 40%; stretches Si–O"}, {"frequency_cm-1": 763, "symmetry": "E′", "allowed_in": "Raman and infrared", "gruneisen_parameter": 0.82, "slope_cm-1_per_GPa": 4.3, "kinetic_energy_and_motion": "Si 65%, O 35%; stretches Si–O"}, {"frequency_cm-1": 939, "symmetry": "E′", "allowed_in": "Raman and infrared", "gruneisen_parameter": 0.95, "slope_cm-1_per_GPa": 6.1, "kinetic_energy_and_motion": "O 70%, Si 30%; stretches Si–O"}, {"frequency_cm-1": 959, "symmetry": "A2′", "allowed_in": "neither Raman nor infrared", "gruneisen_parameter": 1.03, "slope_cm-1_per_GPa": 6.8, "kinetic_energy_and_motion": "O 78%, Si 22%; stretches Si–O"}, {"frequency_cm-1": 963, "symmetry": "A1′", "allowed_in": "Raman", "gruneisen_parameter": 1.05, "slope_cm-1_per_GPa": 6.9, "kinetic_energy_and_motion": "O 79%, Si 21%; stretches Si–O"}, {"frequency_cm-1": 980, "symmetry": "E″", "allowed_in": "Raman", "gruneisen_parameter": 1.11, "slope_cm-1_per_GPa": 7.4, "kinetic_energy_and_motion": "O 60%, Si 40%; stretches Si–O"}, {"frequency_cm-1": 991, "symmetry": "E′", "allowed_in": "Raman and infrared", "gruneisen_parameter": 0.94, "slope_cm-1_per_GPa": 6.4, "kinetic_energy_and_motion": "O 75%, Si 25%; stretches Si–O"}, {"frequency_cm-1": 998, "symmetry": "A2″", "allowed_in": "infrared", "gruneisen_parameter": 1.02, "slope_cm-1_per_GPa": 6.9, "kinetic_energy_and_motion": "O 59%, Si 41%; stretches Si–O"}, {"frequency_cm-1": 1021, "symmetry": "E′", "allowed_in": "Raman and infrared", "gruneisen_parameter": 0.78, "slope_cm-1_per_GPa": 5.4, "kinetic_energy_and_motion": "O 85%; stretches Si–O"}, {"frequency_cm-1": 1033, "symmetry": "E′", "allowed_in": "Raman and infrared", "gruneisen_parameter": 0.83, "slope_cm-1_per_GPa": 5.8, "kinetic_energy_and_motion": "O 88%; stretches Si–O"}, {"frequency_cm-1": 1043, "symmetry": "E″", "allowed_in": "Raman", "gruneisen_parameter": 1.07, "slope_cm-1_per_GPa": 7.6, "kinetic_energy_and_motion": "O 67%, Si 33%; stretches Si–O"}, {"frequency_cm-1": 1045, "symmetry": "A2′", "allowed_in": "neither Raman nor infrared", "gruneisen_parameter": 0.88, "slope_cm-1_per_GPa": 6.3, "kinetic_energy_and_motion": "O 73%, Si 27%; stretches Si–O"}, {"frequency_cm-1": 1096, "symmetry": "A1′", "allowed_in": "Raman", "gruneisen_parameter": 0.85, "slope_cm-1_per_GPa": 6.4, "kinetic_energy_and_motion": "O 78%, Si 22%; stretches Si–O"}, {"frequency_cm-1": 1177, "symmetry": "A1″", "allowed_in": "neither Raman nor infrared", "gruneisen_parameter": 0.87, "slope_cm-1_per_GPa": 7.0, "kinetic_energy_and_motion": "O 66%, Si 34%; stretches Si–O"}], "bulk_modulus_GPa": 146, "percent_change_of_axes_for_1_percent_of_volume": {"a": 0.38, "c": 0.24}}, "structure": {"cell": {"a": 6.511, "c": 9.376}, "sites": [["Ba", "2a", 0, 0, 0], ["Si", "2c", "1/3", "2/3", 0], ["Si", "6k", 0.4544, 0.0328, 0.25], ["O", "6k", 0.4024, 0.2567, 0.25], ["O", "12l", 0.1102, 0.4395, 0.107]], "relaxed_in": "r²SCAN", "starting_structure": "a calculated one from the Materials Project"}, "ground_state": {"method": "r²SCAN", "program": "dft", "energy_above_hull_meV_per_atom": 9, "magnetic_order": "none"}, "notes_on_the_results": {"notes": ["A separate calculation of its harmonic spectrum, by frozen waves, found no imaginary mode at its own wavevectors."]}, "run_times": {"this_property": ["r²SCAN relaxation in a fixed cell, 5 runs (28 atoms, 144 k-points): from 12 s (2 steps) to 23 s (5 steps) on 16 vCPUs (AMD EPYC), summing to 89 s.", "r²SCAN DFPT Γ-point phonons with their ground state, 3 runs (28 atoms, 48 k-points): 44 to 51 s each on 16 vCPUs (AMD EPYC), summing to 2.4 min.", "Together these used 62 vCPU-minutes."]}}